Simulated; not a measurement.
{"formula": "V2O5", "space_group": "Pnma", "property": "point defect", "of": {"defect": "F on O's site", "site": ["O", "4c", 0.2882, 0.25, 0.8826]}, "method": {"name": "r²SCAN+rVV10 supercell at one k-point, searched from several starting structures in PBEsol, corrected for its size, and set against HSE06's band edges", "program": "VASP 6.6.1, with our DFT code for the band edges and the permittivity, and pydefect 0.10.1 for the correction", "known_error": "Twenty donors' levels were 0.15 eV from measured ones on average, but the seven deeper than 0.1 eV were 0.4 off and the worst 1.4; formation energies were 0.5 eV off for Schottky and Frenkel pairs, nearly all in halides, and a like calculation of neutral oxygen vacancies was 0.8 eV off."}, "notes": ["Charges from +1 to −1 were calculated, in a supercell of 84 atoms whose images lie 9.8 Å apart. There, at one mean-value k-point, away from Γ, VASP relaxed nine defect structures with PBEsol, and then, with r²SCAN+rVV10, the best at each charge that the defect held. A relaxation stops, often at its first step in the second functional, once it is predicted to gain under 4 meV more in the first or 8 meV in the second, and that gain is counted. One that runs out of steps may have up to 50 meV left. The size correction (after Kumagai and Oba) uses a static permittivity of 7 to 21 by axis. Of three sites it is on the one that is lowest at a charge of +1, by 0.22 and 0.23 eV in PBEsol. Its other charges were started only there, and on another site its levels may differ. Of the five sites that O has, only three were calculated.", "Only the nearest neighbours are listed, so longer bonds may be left out. In such a compound of V, HSE06's gap may be too wide as well as too narrow, and the levels' depths err with it. The edges' error also passes into the formation energies of charged states, and of those with a shallow or localised carrier.", "The remaining notes are on the crystal's structure and ground state.", "In our tests on thirteen oxides of pentavalent V, the gap in r²SCAN was from 13% narrower than the measured one to 30% wider, and more often wider."], "caution": "Some of these results are doubtful; see the notes after them.", "values": {"host_band_gap_eV": 3.56, "stable_charges": [1, 0], "transition_levels": [{"charges": "+1/0", "above_valence_band_eV": 2.58, "below_conduction_band_eV": 0.98}], "formation_energy_with_fermi_level_at_valence_band_top_eV": {"+1": -2.03, "0": 0.55}, "formation_energy_with_fermi_level_in_mid_gap_eV": -0.25, "growth_for_these_energies": {"chemical_potentials_from_elements_at_0_K_eV": {"F": -2.42, "O": -0.83}, "in_equilibrium_with": ["solid V₃O₇ from the Materials Project", "solid VO₂F from the Materials Project"]}, "unpaired_electrons": {"+1": 0, "0": 1}, "capture_of_a_carrier": {"charge_before": 0, "captures": "hole", "zero_phonon_line_eV": 2.58, "relaxation_energy_eV": 0.38, "mean_phonon_energy_meV": 83, "huang_rhys_factor": 4.6, "classical_barrier_to_nonradiative_capture_eV": 3.2, "emission_peak_if_radiative_eV": 2.2, "emission_width_at_300_K_eV": 0.43}}, "structure": {"cell": {"a": 9.897, "b": 3.555, "c": 9.849}, "sites": [["V", "4c", 0.0703, 0.25, 0.1064], ["V", "4c", 0.374, 0.25, 0.0168], ["O", "4c", 0.0711, 0.25, 0.5372], ["O", "4c", 0.2441, 0.25, 0.1437], ["O", "4c", 0.2882, 0.25, 0.8826], ["O", "4c", 0.4359, 0.25, 0.544], ["O", "4c", 0.4955, 0.25, 0.2523]], "relaxed_in": "r²SCAN+rVV10", "starting_structure": "a calculated one from the Materials Project"}, "ground_state": {"method": "r²SCAN+rVV10", "program": "our DFT code", "energy_above_hull_meV_per_atom": 26, "magnetic_order": "none"}, "notes_on_the_results": {"notes": ["Aligned by the mean electrostatic potential, HSE06's valence-band top lies 0.63 eV below r²SCAN+rVV10's, and its conduction-band bottom 0.64 eV above r²SCAN+rVV10's, whose gap is 2.30 eV with the supercell's settings. Unless it is said below, a deep level stays put while those edges move, so its depth changes by that edge's shift.", "At a charge of +1, it has 1 V at 1.75 Å, where O had 1 V at 1.57 Å. At a charge of 0, with one unpaired electron and 57% of the atoms' spin on two V, it has 1 V at 1.75 Å, where O had 1 V at 1.57 Å.", "By these energies the crystal can't form from O₂ at 1000 K and 1 bar (−1.10 eV for O), so the growth that needs the least of that gas is taken, whether or not it is the best.", "At a charge of 0 the defect can capture a hole from the valence-band top, which frees 2.58 eV. The atoms then move, by 1.3 amu^½ Å in mass-weighted distance, and give 0.38 eV to phonons, so the emission peaks at 2.20 eV. Of that relaxation, 0.24 eV is the correction for the cell's size, mostly for the ions' polarisation beyond it. The motion and its forces are only those within the cell. By the forces that set off that motion, the phonons' mean energy is 83 meV, and so the Huang–Rhys factor is 4.6. That makes the band 0.42 eV wide at half its height in the cold, and 0.43 eV at 300 K. The two states' parabolas cross 3.2 eV up, which is the classical barrier to capture without light. Any error in HSE06's gap passes into these energies. Stiff modes rule the phonons' mean energy, so the Huang–Rhys factor is a lower bound. The hole is taken from its band's edge, though by this method it first traps itself in this crystal, by 0.51 eV, which would lower the zero-phonon line by as much. In our tests in GaN, this method's emission peaks were 0.15 to 0.9 eV too low.", "With the Fermi level less than 2.03 eV above the valence-band top its energy is below zero, so it would form until it had pushed the Fermi level back.", "The remaining notes are on the crystal's structure and ground state.", "The crystal lies 26 meV per atom above another structure of this formula, one from our own calculations in space group P4/n."]}, "run_times": {"this_property": ["Our DFT code, r²SCAN single point (28 atoms, 32 k-points): 16 s on 4 vCPUs (AMD EPYC).", "Our DFT code, r²SCAN single point (28 atoms, 108 k-points): 9 s on 16 vCPUs (AMD EPYC).", "Our DFT code, r²SCAN single point with band energies, 3 runs (28 atoms, 32 k-points): from 8 s (bands at 30 k-points) to 13 s (bands at 67 k-points) on 16 vCPUs (AMD EPYC), summing to 29 s.", "Our DFT code, r²SCAN single point with band energies (28 atoms, 72 k-points, bands at 4 k-points): 19 s on 4 vCPUs (AMD EPYC).", "Our DFT code, HSE06 single point with band energies (28 atoms, 32 k-points, bands at 2 k-points): 3.0 min on 16 vCPUs (AMD EPYC).", "Our DFT code, r²SCAN DFPT Γ-point phonons, permittivity and Born charges with their ground state (28 atoms, 40 k-points, further k-points of its own for the field's response): 83 s on 16 vCPUs (AMD EPYC).", "pydefect, finite-size charge corrections, 10 runs: 2 s each on 4 vCPUs (Intel Xeon), summing to 20 s.", "Its runs, timed or not, include those on the perfect crystal, and any on an element, but not those behind its hull of competing phases."]}}